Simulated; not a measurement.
{"film": "amorphous InGaZnO₄", "defect": "one added H", "method": "Plane-wave PAW DFT in VASP 6.6.1, with the potentials In_d, Ga_d_GW, Zn, O and H, at 450 eV, in a periodic amorphous cell of about 72 metal atoms, made self-consistent at the one k-point (¼, ¼, ¼). Each run begins with a rough one in PBEsol, which in a charged cell gives a BRMIX warning, as it starts from neutral atoms. Every run is a single point at a structure that r²SCAN relaxed in our DFT code, in a cell that a learned potential had quenched. A defect's structure is a minimum from a search about one site. It needn't be the lowest there, nor its charge the stable one. The cell has one defect for about 100 O, and a uniform background cancels any charge. Its O are matched to the perfect film's by the least movement, which also names any vacant site, and a distance from the defect is from the nearest of that site and its H. The O K edge is the absorption of X-rays by one O's 1s electron, in the dipole approximation, as the mean of three polarisations. The cell is made self-consistent, without spin, with a whole 1s electron or half of one taken from that O and from the cell, in the meta-GGA r²SCAN or LAK. With that density held, the empty levels are found at four special k-points. A line's energy is its level, plus the cost in total energy of the whole hole in the same functional, plus one constant for each method, which puts crystalline ZnO's highest peak at 537.6 eV, the median of seven published spectra, which span 1.1 eV. Lines are Gaussians, 1 eV wide at half height, and there are no vibrations or excitations of a second electron. Everything is for 528 to 548 eV. The edge is where the cross-section first reaches 0.25 Mb, the mean energy is weighted by it, and a peak is a maximum that stands out by 3% of the highest. An initial-state shift is the depth of r²SCAN's 1s level with no hole, less the mean in the perfect cell. For that, the levels of the half of the atoms that lie furthest from the defect are aligned with the perfect cell's. The O is the hydroxyl's, or at a vacancy the one within 4 Å whose level the vacancy changes most, up or down. It's compared with the O at the same site of the perfect film. A film's spectrum would be the mean over all its O. The initial-state shifts aren't corrected for the charged defect's periodic images or background. In, Ga and Zn count as bonded to O within 2.65, 2.35 and 2.5 Å, and to H within 2.45, 2.2 and 2.25, and H to O within 1.3.", "film's_making": "The film is modelled by 8 cubic, periodic and stoichiometric cells of 168 atoms, with no surface and no hydrogen of their own. A learned potential cooled each from a melt, at 10 K/ps from 1,900 to 700 K, at no pressure. r²SCAN relaxed the cells to zero pressure, though a cube keeps a shear stress of about 1 GPa, and aged them: it put a vacancy (neutral, and +2) or a proton at each O, or a hydride beside each metal atom, relaxed, undid that and relaxed again, and kept any form that was over 0.04 eV lower with no O–O or metal–metal bond. A wider search can still find lower ones. A sputtered or ALD film isn't made so, and its structure may differ.", "known_errors": "At three sites in r²SCAN with a whole hole, a 3×3×3 mesh in place of the four k-points changed the cross-section by 1% on average, and moved the edge and peaks by at most 0.1 eV, though a faint peak can come or go. No larger cell was tried, and no second code has repeated a spectrum.", "lab_check": "Six measured peaks of crystalline β-Ga₂O₃, In₂O₃ and Mg(OH)₂ were compared with our nearest ones. On the scale that we had fixed beforehand, from the highest peaks of ZnO and MgO, r²SCAN's with a whole hole were 1.0 eV off on average, or 30% of the peaks' spacing, which misses our bar of 15%. That matched different peaks of MgO, so after seeing the spectra we set the scale here on ZnO alone. On it the miss is 0.5 eV (15%) with a whole hole in either functional, which is no fresh test. Half a hole does as well on the oxides, but gives no separate first peak in the hydroxide. The heights weren't checked, and we found no measured spectrum of a film like these or of a defect.", "series": "O K edges: added H atoms in amorphous InGaZnO₄", "cell": {"name": "cell 8, site 101, from a later search", "atoms_with_no_defect": "In24 Ga24 Zn24 O96", "side_Å": 12.92, "film's_density_g/cm³": 5.84}, "charge": "+1", "hydrogen_is": "a hydroxyl", "atoms_within_4_Å_of_the_defect_or_described_below,_by_their_numbers_in_this_cell,_xyz_in_Å": "H 168: 0.00 0.00 0.00; O 80: -0.84 -0.07 -0.48; O 147: 0.65 -2.45 -0.32; Ga 40: -2.40 -0.08 1.11; O 143: -0.34 2.60 0.50; In 20: -1.43 1.96 -1.16; O 101: -1.20 0.40 2.38; In 22: -1.18 -2.10 -1.28; Ga 28: 2.22 -1.79 -1.03; O 150: 1.70 -0.94 2.51; O 125: 1.29 -1.29 -2.62; O 78: 0.23 1.74 -2.72; O 162: 3.21 -0.41 -0.25; O 119: -2.76 -1.78 0.38; O 74: -3.13 1.13 -0.14; Zn 59: -0.67 2.31 2.41; Ga 46: 3.14 -0.28 1.61; In 21: 1.26 -2.86 1.70; Ga 32: 1.05 0.26 -3.49; Ga 34: 1.10 3.56 -0.01; O 114: 2.48 2.68 -0.88; O 100: -2.57 -1.23 -2.57; Zn 69: -0.83 -1.08 3.64; O 115: -0.64 -2.88 2.65", "about_this_form": ["The perfect film here is a lower form of the cell, to which the search for this defect led.", "The film doesn't go back once this defect is undone, so its changes include a lasting rearrangement."], "O": "atom 80", "is": "a hydroxyl's O", "neighbours_(and_how_many_O_each_metal_has)": "In at 2.21 Å (6 O), In at 2.22 Å (6 O), Ga at 2.23 Å (5 O); H at 0.965 Å", "from_the_defect_Å": 0.96, "in_the_perfect_film": "Ga at 1.86 Å (4 O), In at 2.06 Å (5 O), In at 2.21 Å (6 O)", "moved_from_there_Å": 0.25, "initial-state_shift_in_r²SCAN_eV": 0.38, "of_which_the_change_from_the_perfect_film_eV": 0.91, "absorption_in_the_perfect_film": {"cross-section_in_Mb_at_every_0.5_eV_from_528_eV": {"r²SCAN, whole hole": "0.00 0.00 0.00 0.00 0.02 0.06 0.14 0.29 0.54 0.78 0.86 0.76 0.62 0.56 0.52 0.53 0.55 0.59 0.74 1.02 1.14 0.92 0.63 0.51 0.50 0.51 0.49 0.44 0.38 0.36 0.36 0.37 0.37 0.39 0.43 0.47 0.47 0.46 0.40 0.34 0.31", "r²SCAN, half a hole": "0.00 0.00 0.00 0.01 0.04 0.10 0.18 0.31 0.50 0.71 0.84 0.81 0.73 0.64 0.58 0.57 0.53 0.56 0.77 1.16 1.38 1.14 0.80 0.68 0.66 0.68 0.66 0.58 0.50 0.47 0.44 0.43 0.45 0.48 0.51 0.53 0.56 0.52 0.45 0.40 0.35", "LAK, whole hole": "0.00 0.00 0.00 0.00 0.02 0.07 0.16 0.31 0.55 0.77 0.83 0.74 0.62 0.55 0.50 0.52 0.54 0.57 0.72 0.99 1.09 0.86 0.59 0.49 0.49 0.50 0.48 0.43 0.37 0.35 0.36 0.36 0.37 0.40 0.45 0.47 0.47 0.44 0.37 0.32 0.29"}, "peaks_in_eV_(and_Mb)": {"r²SCAN, whole hole": "532.9 (0.86), 537.9 (1.15), 546.2 (0.48)", "r²SCAN, half a hole": "533.1 (0.84), 538.0 (1.38), 546.0 (0.56)", "LAK, whole hole": "532.9 (0.83), 537.9 (1.10), 545.5 (0.47)"}, "edge_eV": {"r²SCAN, whole hole": 531.38, "r²SCAN, half a hole": 531.29, "LAK, whole hole": 531.32}, "mean_energy_eV": {"r²SCAN, whole hole": 538.66, "r²SCAN, half a hole": 538.89, "LAK, whole hole": 538.62}}, "absorption_with_the_defect": {"cross-section_in_Mb_at_every_0.5_eV_from_528_eV": {"r²SCAN, whole hole": "0.00 0.00 0.00 0.00 0.00 0.00 0.00 0.00 0.01 0.05 0.14 0.38 0.74 1.20 1.40 1.18 0.91 0.66 0.53 0.52 0.53 0.62 0.86 1.09 1.05 0.88 0.79 0.72 0.65 0.56 0.47 0.42 0.41 0.43 0.46 0.52 0.54 0.50 0.41 0.35 0.31", "r²SCAN, half a hole": "0.00 0.00 0.00 0.00 0.00 0.00 0.00 0.01 0.02 0.06 0.13 0.24 0.40 0.59 0.76 0.93 1.07 0.98 0.74 0.61 0.57 0.65 0.87 1.12 1.21 1.16 1.06 0.97 0.87 0.72 0.61 0.55 0.54 0.53 0.55 0.65 0.73 0.66 0.54 0.46 0.38", "LAK, whole hole": "0.00 0.00 0.00 0.00 0.00 0.00 0.00 0.00 0.02 0.08 0.22 0.53 0.90 1.25 1.25 0.98 0.80 0.62 0.51 0.49 0.51 0.60 0.82 1.04 1.00 0.84 0.78 0.73 0.66 0.58 0.48 0.42 0.42 0.44 0.46 0.50 0.52 0.47 0.39 0.34 0.30"}, "peaks_in_eV_(and_Mb)": {"r²SCAN, whole hole": "534.9 (1.41), 539.7 (1.11), 545.9 (0.55)", "r²SCAN, half a hole": "536.1 (1.08), 540.0 (1.21), 546.0 (0.73)", "LAK, whole hole": "534.7 (1.31), 539.6 (1.06), 545.9 (0.52)"}, "edge_eV": {"r²SCAN, whole hole": 533.26, "r²SCAN, half a hole": 533.54, "LAK, whole hole": 533.06}, "mean_energy_eV": {"r²SCAN, whole hole": 539.52, "r²SCAN, half a hole": 540.33, "LAK, whole hole": 539.46}}, "change_from_the_perfect_film_eV": {"edge": {"r²SCAN, whole hole": 1.88, "r²SCAN, half a hole": 2.25, "LAK, whole hole": 1.73}, "mean energy": {"r²SCAN, whole hole": 0.86, "r²SCAN, half a hole": 1.43, "LAK, whole hole": 0.84}}, "run_times": ["r²SCAN ground state, with core levels and field gradients, in VASP, 2 runs (168 to 169 atoms): 638 to 676 s each on 16 vCPUs (AMD EPYC).", "r²SCAN single point with a core hole, and its absorption at that density, in VASP, 2 runs (168 to 169 atoms): 2,014 to 2,131 s each on 16 vCPUs (Intel Xeon).", "r²SCAN single point with half a core hole, and its absorption at that density, in VASP, 2 runs (168 to 169 atoms): 1,453 to 2,807 s each on 16 vCPUs (Intel Xeon).", "LAK single point with a core hole, and its absorption at that density, in VASP, 2 runs (168 to 169 atoms): 2,347 to 2,519 s each on 16 vCPUs (AMD EPYC, Intel Xeon).", "LAK ground state, with core levels and field gradients, in VASP, 2 runs (168 to 169 atoms): 559 to 778 s each on 16 vCPUs (AMD EPYC)."]}